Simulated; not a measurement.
{"material": "amorphous As₁₉Se₆₇Te₁₄", "family": "selector and phase-change alloys", "design": {"base": "Se", "second": "Te", "second_percent": 14, "third": "As", "third_percent": 19, "fourth": null, "fourth_percent": 0}, "nominal_atomic_percent": {"As": 19.0, "Se": 67.0, "Te": 14.0}, "method": "One cell of this glass, which learned potentials quenched from the melt and DFT then relaxed. One cell's values scatter about the glass's. The melts were cooled under a load, which was chosen to bring six trial glasses near their measured densities. So fast a quench leaves more disorder than a real glass has, and the composition may really crystallise or unmix. The cells were relaxed in r²SCAN+rVV10 at one k-point, without spin, first by VASP and then more tightly by our DFT code, which moved this cell's atoms by up to 1.59 Å. The density, the neighbours, the spectrum and HSE06's levels are our DFT code's, of the cells as it left them. The moduli, the formation energy and any dielectric constant are VASP's, of the cells as VASP had left them. A cell counts as relaxed if no force is over 0.15 eV/Å. A learned potential proposes how the ions follow a strain or a field, and directions in which it slides are pinned. That can leave one cell's modulus a fifth too high. The moduli are Voigt's averages, an upper bound. Neighbours are counted within 0.4 Å of the sum of their covalent radii but not across four-membered rings, and their means are over the atoms. The mean bond length averages each kind of bond's median. The formation energy is from the elements' crystals and molecules, whose runs had their own cutoff and k-meshes, with no correction. The electrons' responses are plain r²SCAN's. The spectrum is our DFT code's, of independent electrons on a 2×2×2 mesh, with the empty bands raised by HSE06's shift. Tauc's line is fitted where α is 100,000 to 400,000 per cm. The index is at 1550 nm, from that spectrum alone. The index leaves out the defects' absorption, below the Tauc gap or under 0.25 eV in r²SCAN. From that cut up to the foot of the range of Tauc's fit, or to 0.2 eV above the cut if that is higher, ε₂ is capped by a curve of Tauc's form, (1 − cut/E)², which is scaled to meet the spectrum there, so that ε₂ falls to zero with no step. That shape is a choice. The cut, and the share of ε₂ that the cap keeps, are the whole glass's. A nearly gapless cell's index can be a fifth from the others'. In plain r²SCAN this cell's gap is 0.25 eV at Γ, but 0.01 eV on the spectrum's mesh, so a gap at Γ overstates its band gap.", "check_against_measurements": {"summary": "Against measurements on chalcogenide films and glasses, this method's mean error, and its root-mean-square error in a change, were: density 3% low and 4% (32 cases, and 1 with no value); Young's modulus 14% low and 20% (32 cases); index 7% high and 11% (18 cases); dielectric constant κ 4% high and 24% (8 cases, and 2 with no value); Tauc gap 22% low and 29% (27 cases). Over amorphous materials of all sorts, they were 1% high and 2% for 50 bond lengths, and 1% high and 13% for 53 coordination numbers. Between like materials the Tauc gap did no better than predicting no change. There were too few cases to judge dielectric constant κ. No formation energy or thermal conductivity was compared. The check didn't have the cap on the spectrum, or our DFT code's relaxation, spectra and levels, so the errors with those are untested.", "properties": {"density": {"bar": "met", "least_change_taken_as_resolved": "10%"}, "Young's modulus": {"bar": "missed, with an error in a change of 20%, against a bar of 13% and 44% for predicting no change", "least_change_taken_as_resolved": "22%"}, "refractive index": {"bar": "missed, with an error in a change of 11%, against a bar of 3.5% and 22% for predicting no change", "least_change_taken_as_resolved": "13%"}, "mean bond length": {"bar": "missed, with an error in a change of 2.7% among films, against a bar of 2% and 22% for predicting no change", "least_change_taken_as_resolved": "4%"}, "mean coordination number": {"bar": "missed, with an error in a change of 13% (15% among films), against a bar of 10% and 69% for predicting no change", "least_change_taken_as_resolved": "17%"}}, "failed": {"Tauc gap, between like materials": "an error in a change of 29%, against a bar of 9% and 24% for predicting no change"}}, "atoms_in_the_cell": {"As": 18, "Se": 65, "Te": 14}, "density_g_per_cm3": 4.533, "youngs_modulus_gpa": null, "mean_coordination": 2.227, "mean_bond_length_angstrom": 2.46, "formation_energy_ev_per_atom": 0.042, "refractive_index": 2.999, "bulk_modulus_gpa": null, "shear_modulus_gpa": null, "hse06_gap_between_levels_at_gamma_ev": 0.387, "failures": ["It gave no response to a field. As VASP had left it, its gap in r²SCAN is under 0.25 eV, which is too narrow for a finite field."], "structure_from_the_learned_potential": {"cubic_cell_side_angstrom": 14.382, "positions_angstrom": {"As": [[13.604, 2.692, 11.019], [2.947, 6.526, 7.354], [4.009, 1.687, 11.162], [1.611, 12.005, 0.757], [11.657, 9.783, 7.307], [14.2, 6.681, 1.651], [13.203, 4.674, 4.557], [10.576, 1.142, 12.595], [5.747, 4.528, 7.554], [2.121, 3.365, 3.345], [5.757, 6.998, 0.399], [6.529, 6.753, 11.547], [3.435, 13.985, 3.423], [6.392, 10.84, 14.109], [3.368, 4.561, 13.521], [8.427, 5.047, 3.577], [7.115, 0.401, 9.691], [2.99, 9.958, 6.75]], "Se": [[7.292, 3.972, 1.844], [6.144, 2.199, 12.211], [0.543, 9.598, 10.967], [5.49, 1.792, 0.081], [12.008, 7.023, 0.781], [1.274, 3.112, 9.968], [0.959, 4.629, 13.543], [1.53, 1.082, 3.86], [2.442, 10.616, 11.889], [4.827, 0.978, 9.028], [1.28, 4.542, 5.283], [2.602, 9.988, 14.165], [3.274, 8.57, 8.649], [7.031, 4.003, 9.591], [4.062, 5.233, 9.085], [8.337, 9.361, 13.633], [0.682, 10.627, 6.544], [12.66, 2.452, 5.317], [0.023, 0.668, 12.037], [12.88, 12.195, 2.145], [12.441, 1.702, 9.035], [5.175, 12.47, 11.262], [11.482, 10.71, 5.111], [1.974, 7.494, 4.184], [10.391, 7.087, 5.757], [9.362, 0.156, 14.343], [3.82, 11.947, 7.915], [11.587, 13.862, 3.189], [7.025, 9.682, 2.948], [10.692, 4.756, 2.877], [11.387, 10.506, 10.791], [9.463, 14.337, 6.744], [5.299, 1.133, 3.191], [12.544, 14.342, 13.358], [11.733, 6.939, 11.028], [7.555, 11.613, 1.669], [7.148, 5.488, 13.512], [7.807, 10.331, 8.24], [4.63, 2.475, 6.686], [1.313, 11.112, 2.981], [7.452, 13.481, 7.663], [9.987, 14.116, 10.646], [13.168, 13.536, 6.294], [7.548, 7.883, 8.346], [3.809, 5.776, 1.167], [13.809, 4.3, 2.221], [8.166, 10.658, 6.006], [14.015, 7.862, 3.757], [12.646, 9.125, 14.139], [12.277, 1.471, 2.16], [3.195, 2.312, 0.016], [6.791, 12.955, 12.941], [4.588, 6.512, 5.626], [8.324, 3.533, 5.486], [10.591, 4.942, 10.747], [2.734, 13.503, 6.529], [0.75, 6.804, 12.576], [4.81, 7.917, 12.744], [8.24, 8.478, 11.463], [3.563, 13.41, 1.074], [13.982, 6.281, 10.601], [13.855, 8.736, 7.276], [8.433, 2.287, 8.867], [12.925, 5.378, 7.785], [3.395, 13.842, 11.909]], "Te": [[11.087, 10.802, 0.858], [5.744, 10.52, 4.965], [8.906, 1.163, 4.574], [13.444, 11.447, 12.01], [12.071, 12.179, 8.298], [9.391, 11.905, 11.734], [4.76, 3.449, 4.258], [7.758, 7.06, 5.969], [9.962, 2.521, 1.452], [10.858, 8.596, 3.725], [14.135, 2.912, 7.487], [3.287, 9.453, 3.019], [10.515, 4.857, 8.153], [0.629, 14.298, 7.865]]}}, "structure_relaxed_by_dft": {"cubic_cell_side_angstrom": 14.468, "positions_angstrom": {"As": [[13.492, 2.36, 10.956], [2.899, 6.007, 7.884], [4.158, 1.442, 10.175], [1.285, 11.573, 0.945], [12.174, 10.07, 7.55], [14.056, 6.843, 1.814], [13.228, 4.806, 4.703], [10.851, 0.932, 13.437], [5.649, 4.052, 7.747], [1.8, 3.449, 3.118], [5.522, 6.663, 0.255], [6.316, 6.916, 11.44], [2.721, 14.168, 3.229], [6.293, 11.124, 13.948], [2.773, 4.549, 13.132], [7.942, 5.12, 3.447], [7.788, 0.908, 9.752], [3.264, 9.185, 7.093]], "Se": [[6.909, 3.78, 1.874], [5.668, 2.545, 11.773], [0.99, 10.208, 11.426], [4.85, 1.764, 13.826], [11.794, 7.239, 1.116], [1.081, 2.793, 9.948], [0.407, 4.889, 13.482], [0.834, 1.28, 3.249], [2.79, 11.067, 12.623], [5.769, 1.143, 8.438], [1.13, 4.436, 5.254], [2.845, 9.871, 0.256], [3.12, 8.047, 9.206], [7.42, 4.544, 9.368], [4.008, 4.561, 9.471], [8.063, 9.449, 13.729], [1.267, 10.544, 6.949], [12.372, 2.653, 5.399], [14.088, 0.121, 11.764], [12.64, 12.383, 2.213], [12.267, 1.728, 8.906], [5.912, 12.51, 10.795], [11.837, 11.145, 5.455], [1.984, 7.284, 4.268], [10.69, 7.304, 5.235], [9.566, 14.02, 0.394], [4.635, 11.016, 7.958], [11.677, 14.088, 3.423], [6.796, 9.772, 2.781], [10.266, 4.644, 2.922], [11.906, 10.647, 10.913], [9.858, 0.568, 6.464], [4.629, 1.074, 2.699], [13.248, 0.548, 13.952], [11.45, 7.294, 11.399], [7.091, 11.842, 1.627], [7.089, 5.532, 13.26], [8.509, 10.634, 8.022], [3.123, 1.526, 6.334], [1.1, 11.076, 3.331], [8.757, 13.817, 8.133], [10.524, 14.306, 11.254], [14.3, 13.659, 6.65], [8.408, 8.167, 8.276], [3.65, 5.255, 0.797], [13.599, 4.462, 2.305], [8.404, 10.955, 5.774], [14.133, 7.885, 4.018], [12.511, 9.351, 0.039], [12.11, 1.609, 2.168], [2.545, 2.197, 13.651], [7.139, 13.1, 12.77], [4.826, 6.089, 6.448], [7.977, 3.836, 5.585], [10.858, 5.132, 10.69], [3.815, 12.962, 6.876], [0.464, 7.169, 12.86], [4.542, 7.765, 12.794], [7.893, 8.841, 11.487], [2.769, 13.499, 0.909], [13.732, 7.323, 10.857], [14.219, 8.79, 7.368], [8.956, 2.854, 8.858], [13.647, 5.231, 7.989], [3.899, 13.64, 11.075]], "Te": [[10.917, 11.51, 0.421], [5.867, 10.523, 5.039], [8.049, 1.384, 4.876], [13.561, 11.472, 12.704], [12.883, 12.451, 8.48], [9.766, 11.939, 11.63], [4.171, 2.89, 4.464], [8.187, 7.41, 5.933], [9.638, 2.485, 1.667], [11.31, 9.243, 3.738], [14.127, 2.63, 7.416], [3.091, 9.511, 3.398], [11.184, 5.475, 8.178], [1.846, 13.879, 8.242]]}}, "structure_as_vasp_had_left_it": {"cubic_cell_side_angstrom": 14.451, "positions_angstrom": {"As": [[13.64, 2.64, 11.0], [2.883, 6.285, 7.788], [4.021, 1.426, 10.705], [1.279, 11.719, 0.858], [12.116, 9.903, 7.524], [14.083, 6.889, 1.825], [13.105, 4.794, 4.655], [10.839, 0.941, 13.145], [5.696, 4.343, 7.462], [1.659, 3.547, 3.075], [5.763, 6.664, 0.392], [6.615, 6.697, 11.565], [2.801, 14.232, 3.218], [6.408, 10.796, 14.052], [2.952, 4.577, 13.319], [8.085, 5.097, 3.461], [7.549, 0.453, 9.849], [3.262, 9.571, 6.976]], "Se": [[7.02, 3.747, 1.924], [5.795, 2.463, 12.024], [0.758, 9.895, 11.193], [5.049, 1.833, 14.166], [11.837, 7.203, 1.051], [1.192, 3.318, 9.963], [0.584, 4.825, 13.656], [0.913, 1.315, 3.526], [2.637, 10.628, 12.37], [5.366, 0.765, 8.852], [1.111, 4.659, 5.17], [2.599, 9.807, 0.155], [3.313, 8.339, 9.038], [7.264, 4.117, 9.538], [4.175, 4.871, 9.271], [8.322, 9.266, 13.807], [1.103, 10.668, 6.861], [12.561, 2.584, 5.409], [14.214, 0.378, 11.66], [12.607, 12.351, 2.218], [12.48, 1.892, 8.925], [5.426, 12.372, 11.125], [11.862, 10.903, 5.371], [2.032, 7.487, 4.218], [10.503, 7.184, 5.386], [9.619, 14.074, 0.213], [4.374, 11.583, 7.852], [11.542, 14.038, 3.367], [6.82, 9.596, 2.933], [10.362, 4.67, 2.817], [11.785, 10.494, 10.851], [9.743, 0.364, 6.595], [4.733, 1.21, 2.876], [13.215, 0.565, 13.794], [11.614, 7.065, 11.115], [7.288, 11.576, 1.689], [7.277, 5.364, 13.473], [8.418, 10.477, 8.118], [4.463, 2.348, 6.519], [1.048, 11.218, 3.232], [8.245, 13.552, 7.906], [10.537, 14.16, 11.014], [13.767, 13.591, 6.398], [7.974, 8.048, 8.29], [3.758, 5.448, 0.972], [13.624, 4.432, 2.263], [8.456, 10.833, 5.856], [14.045, 7.994, 3.983], [12.6, 9.352, 14.414], [12.18, 1.561, 2.198], [2.737, 2.253, 13.967], [6.998, 12.845, 12.857], [4.534, 6.282, 6.025], [8.101, 3.793, 5.614], [10.679, 4.974, 10.757], [3.356, 13.133, 6.378], [0.523, 7.006, 12.698], [4.877, 7.731, 12.847], [8.299, 8.518, 11.599], [2.952, 13.526, 0.915], [13.892, 6.57, 10.662], [14.287, 8.816, 7.569], [8.771, 2.419, 9.081], [13.001, 5.599, 7.73], [3.598, 13.688, 11.703]], "Te": [[10.999, 11.52, 0.306], [5.923, 10.639, 5.078], [8.225, 1.364, 4.827], [13.528, 11.393, 12.536], [12.682, 12.34, 8.418], [9.694, 11.841, 11.552], [4.305, 3.393, 4.191], [7.94, 7.316, 5.924], [9.793, 2.486, 1.532], [11.221, 8.956, 3.727], [14.223, 3.049, 7.518], [3.098, 9.717, 3.364], [10.653, 4.984, 8.165], [1.434, 14.397, 7.537]]}}, "notes_on_the_results": {"why_null": "Values of youngs_modulus_gpa, bulk_modulus_gpa and shear_modulus_gpa that aren't known to be sound are left out."}, "run_times": ["melt and quench on a learned NEP in LAMMPS, and an anneal on PET-MAD-S 1.6, 6 runs (97 to 103 atoms): 1,052 to 1,222 s each on 4 vCPUs (AMD EPYC).", "r²SCAN+rVV10 relaxation in our DFT code, 6 runs (97 to 103 atoms): 114 to 410 s each on 8 vCPUs (AMD EPYC).", "r²SCAN optical spectrum and HSE06 levels in our DFT code, 6 runs (97 to 103 atoms): 122 to 239 s each on 16 vCPUs (AMD EPYC, Intel Xeon)."]}